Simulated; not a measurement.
{"formula": "MgCd3Te4", "space_group": "P-43m", "property": "point defect", "of": {"defect": "interstitial Cd"}, "method": {"name": "r²SCAN+rVV10 supercell at one k-point, searched from several starting structures in PBEsol, corrected for its size, and set against HSE06's band edges", "program": "VASP 6.6.1, with our DFT code for the band edges and the permittivity, and pydefect 0.10.1 for the correction", "known_error": "This sort of defect wasn't checked systematically, but donors' levels deeper than 0.1 eV were 0.4 eV from measured ones on average, and anion vacancies' 0.6 eV; formation energies were 0.5 eV off for Schottky and Frenkel pairs, nearly all in halides, and a like calculation of neutral oxygen vacancies was 0.8 eV off."}, "notes": ["Charges from +2 to 0 were calculated, in a supercell of 48 atoms whose images lie 11.3 Å apart. There, at one mean-value k-point, away from Γ, VASP relaxed 16 defect structures with PBEsol, and then, with r²SCAN+rVV10, the best at each charge that the defect held. A relaxation stops, often at its first step in the second functional, once it is predicted to gain under 4 meV more in the first or 8 meV in the second, and that gain is counted. One that runs out of steps may have up to 50 meV left. The size correction (after Kumagai and Oba) uses a static permittivity of 9.5.", "Each charge's spin was chosen in PBEsol, at a k-point that splits degenerate levels, so a higher one may be the true one. Only its likeliest places were calculated, so a lower one may have been missed. Only the nearest neighbours are listed, so longer bonds may be left out.", "The remaining notes are on the crystal's structure and ground state.", "The gap in r²SCAN+rVV10 is typically 20 to 30% too narrow, by our tests.", "With spin–orbit coupling a gap in r²SCAN+rVV10 is usually too narrow, so it needn't be nearer the real one than the gap without."], "values": {"host_band_gap_eV": 2.0, "stable_charges": [2, 0], "further_charges_may_be_stable": true, "transition_levels": [{"charges": "+2/0", "above_valence_band_eV": 1.57, "below_conduction_band_eV": 0.43}], "formation_energy_with_fermi_level_at_valence_band_top_eV": {"+2": -1.02, "+1": 0.58, "0": 2.12}, "formation_energy_with_fermi_level_in_mid_gap_eV": 0.98, "growth_for_these_energies": {"favours_the_defect": "most", "chemical_potentials_from_elements_at_0_K_eV": {"Cd": 0.0}, "in_equilibrium_with": ["elemental Cd"]}, "opposite_growth": {"chemical_potentials_from_elements_at_0_K_eV": {"Cd": -0.94}, "in_equilibrium_with": ["solid CdTe from the Materials Project", "solid MgTe₂ from the Materials Project"], "adds_to_formation_energy_eV": 0.94}, "capture_of_a_carrier": {"charge_before": 0, "captures": "hole", "zero_phonon_line_eV": 1.53, "relaxation_energy_eV": 0.23, "mean_phonon_energy_meV": 18, "huang_rhys_factor": null, "classical_barrier_to_nonradiative_capture_eV": null, "emission_peak_if_radiative_eV": 1.3, "emission_width_at_300_K_eV": 0.26}}, "structure": {"cell": {"a": 6.496}, "sites": [["Mg", "1a", 0, 0, 0], ["Cd", "3c", 0, 0.5, 0.5], ["Te", "4e", 0.2472, 0.2472, 0.2472]], "relaxed_in": "r²SCAN+rVV10", "starting_structure": "an ordered model of a disordered alloy, made by putting other elements into a structure from the Materials Project or the Crystallography Open Database and relaxing it with the learned potential PET-OMat"}, "ground_state": {"method": "r²SCAN+rVV10", "program": "our DFT code", "energy_above_hull_meV_per_atom": 2, "magnetic_order": "none"}, "notes_on_the_results": {"notes": ["Aligned by the mean electrostatic potential, HSE06's valence-band top lies 0.23 eV below r²SCAN+rVV10's, and its conduction-band bottom 0.15 eV above r²SCAN+rVV10's, whose gap is 1.61 eV with the supercell's settings. These values leave out spin–orbit coupling, which narrows the ground state's gap by 0.26 eV. Unless it is said below, a deep level stays put while those edges move, so its depth changes by that edge's shift.", "The level (+2/0) takes more than one electron at once, but there the charge +1 lies 0.04 eV higher, so near that a negative U isn't shown.", "At a charge of +2, it has 4 Te at 2.78 to 2.92 Å and 1 Mg at 3.38 Å, and one Mg atom has moved 3.2 Å away from it. At a charge of 0, it has 1 Mg at 2.83 Å, 3 Cd at 2.91 Å and 6 Te at 3.34 to 3.37 Å.", "These energies put the crystal 2 meV per atom above its competing phases of other formulas, which is within the functional's error, so it is taken as level with them, which narrows the chemical potentials' range or fixes them.", "At a charge of 0 the defect can capture a hole from the valence-band top, which frees 1.53 eV. The atoms then move, and give 0.23 eV to phonons, so the emission peaks at 1.30 eV. Of that relaxation, 0.06 eV is the correction for the cell's size, mostly for the ions' polarisation beyond it. The motion and its forces are only those within the cell. By the forces that set off that motion, the phonons' mean energy is 18 meV. That makes the band 0.15 eV wide at half its height in the cold, and 0.26 eV at 300 K. The classical barrier to capture and the Huang–Rhys factor are too sensitive to the small forces that were left on the initial structure to be given. Any error in HSE06's gap passes into these energies. This capture is at the level (+1/0), 1.53 eV above the valence-band top and 0.47 eV below the conduction-band bottom. That isn't among the levels above, since the state at a charge of +1 misses being stable by 0.04 eV where it comes nearest. In that state, with one unpaired electron and 45% of the atoms' spin on one Cd, it has 1 Mg at 2.97 Å, 3 Cd at 2.99 Å and 6 Te at 3.26 Å. Stiff modes rule the phonons' mean energy, so a Huang–Rhys factor made from it would be a lower bound. In our tests in GaN, this method's emission peaks were 0.15 to 0.9 eV too low.", "No run was made at a negative charge, since the search stops where PBEsol shows no level of the defect's own for more electrons, so such a state isn't ruled out. At charges of +2 and 0, six of the structures began with this Cd exchanged with a nearby Mg, or in a further void, between cations. Low-lying results were relaxed at neighbouring charges too. The promising ones were relaxed with r²SCAN+rVV10 too, and were to count only where they lay over 0.05 eV below the best other structure. In VASP's runs with r²SCAN+rVV10, those led to a lower structure than the rest of the search did, by 0.24 eV at +2, 0.11 eV at +1 and 0.23 eV at 0. At +2 this Cd has taken the place of one Mg, and lies 0.17 Å from that site. So the defect is there really Cd on Mg's site, with an interstitial Mg 3.38 Å away. At +2 that Mg has 4 Te at 2.80 Å and 5 Cd at 3.39 Å. At +1 and 0 this Cd still lies between the sites, and has taken no other element's. No barrier between the forms was calculated, so a higher one may persist, with other levels. Not every stable charge has that form, and a level between two forms holds only in equilibrium, since the atoms have to change places. The distortions that might trap a carrier at +2 were sought only on the Cd and the atoms nearest it, which needn't include the displaced Mg. Once this Cd has the site of one Mg, and that atom lies about 5.1 Å away or more, the two are taken as separate defects, and aren't counted here. Those may together cost less.", "Where this defect's charge is +2, an atom has left its site, or a carrier lies some way off, so the defect has no clear centre. The size correction's point charge is then put at whichever of several places, among the defect's parts, makes the correction largest. One point charge describes so extended a defect only roughly, so that energy and its levels are less sure.", "With the Fermi level less than 0.51 eV above the valence-band top its energy is below zero, so it would form until it had pushed the Fermi level back."]}, "run_times": {"this_property": ["Our DFT code, r²SCAN single point, 2 runs (8 atoms): 6 s (32 k-points) and 10 s (128 k-points) on 4 vCPUs (AMD EPYC).", "Our DFT code, r²SCAN single point with band energies, 3 runs (8 atoms): from 8 s (32 k-points, bands at 8 k-points) to 9 s (32 k-points, bands at 19 k-points) on 4 vCPUs (AMD EPYC), summing to 25 s.", "Our DFT code, HSE06 single point with band energies (8 atoms, 32 k-points, bands at 1 k-point): 18 s on 16 vCPUs (AMD EPYC).", "Our DFT code, r²SCAN DFPT Γ-point phonons, permittivity and Born charges with their ground state (8 atoms, 54 k-points, 54-point k-mesh for the density and further k-points of its own for the field's response): 40 s on 16 vCPUs (AMD EPYC).", "pydefect, finite-size charge corrections, 15 runs: 1 to 4 s each on 4 vCPUs, summing to 41 s.", "Its runs, timed or not, include those on the perfect crystal, and any on an element, but not those behind its hull of competing phases."]}}